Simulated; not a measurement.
{"formula": "KCaYCl6", "space_group": "P-31c", "property": "effective masses", "method": {"name": "r²SCAN+rVV10 without spin–orbit coupling or phonons, as the bare bands' conductivity masses, averaged over each edge's carriers at 300 K", "program": "The DFT code and BoltzTraP2 26.3.1"}, "notes": ["A carrier's mass is the harmonic mean over directions.", "The distance to the next band is the least at one k-point, among the states within 0.1 eV of the edge.", "Coordinates of k are in the reciprocal axes of the conventional cell.", "The remaining notes are on the crystal's structure and ground state.", "The gap of a halide in r²SCAN+rVV10 is typically 25 to 35% too narrow, by our tests."], "caution": "Some of these results are doubtful; see the notes after them.", "values": {"electron_mass_mₑ": 4.5, "electron_masses_by_direction_mₑ": {"in the ab plane": 3.4, "along c": 13}, "electron_density_of_states_mass_mₑ": 8.2, "effective_density_of_conduction_states_at_300_K_per_cm3": 5.9e+20, "conduction_bottom_at": "M", "distance_to_the_next_conduction_band_eV": 0.0, "hole_mass_mₑ": 5.1, "hole_masses_by_direction_mₑ": {"in the ab plane": 16, "along c": 2.2}, "hole_density_of_states_mass_mₑ": 11, "effective_density_of_valence_states_at_300_K_per_cm3": 9.4e+20, "valence_top_at": "near k = (0.22, 0, 0)", "distance_to_the_next_valence_band_eV": 0.0}, "structure": {"cell": {"a": 7.016, "c": 12.85}, "sites": [["K", "2b", 0, 0, 0], ["Ca", "2c", "1/3", "2/3", 0.25], ["Y", "2d", "2/3", "1/3", 0.25], ["Cl", "12i", 0.0092, 0.3724, 0.6335]], "relaxed_in": "r²SCAN+rVV10", "starting_structure": "a calculated one from the Alexandria database"}, "ground_state": {"method": "r²SCAN+rVV10", "program": "dft", "energy_above_hull_meV_per_atom": 20, "magnetic_order": "none"}, "notes_on_the_results": {"on_the_method": {"known_error": "We have no test on bands as narrow as its electrons' and holes', whose masses depend strongly on the functional, and whose real carriers often hop as small polarons."}}, "run_times": {"this_property": ["r²SCAN+rVV10 single point with band energies, 5 runs (18 atoms, 32 k-points): from 7 s (bands at 24 k-points) to 2.0 min (bands at 320 k-points) on 16 vCPUs, summing to 3.2 min.", "r²SCAN+rVV10 single point with band energies (18 atoms, 32 k-points, bands at 1 k-point): 16 s on 4 vCPUs (Intel Xeon).", "BoltzTraP2, band interpolation and Boltzmann transport (18 atoms, 18 bands, 207 irreducible k-points): 6 s on 4 vCPUs (Intel Xeon).", "Together these used 52 vCPU-minutes."]}}